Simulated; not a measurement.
{"subject": "Diffusion of one W adatom on two layers of pseudomorphic Ru on Pt(111)", "series": ["Adatoms on two layers of pseudomorphic Ru on Pt(111), in which the adatom changes", "W adatoms on Pt(111), with a pseudomorphic cap beneath them, in which the cap changes"], "substrate": "The cell has Pt₄₈Ru₃₂ and one adatom, in 11.10 × 11.10 Å at 60°, and is 24.6 Å high. It was cut from the fcc crystal (a = 3.926 Å in r²SCAN+rVV10), with close-packed rows along x, and its lowest 32 atoms are held. The added element's arrangement is a chosen model, begun on the sites that continue the metal's own stacking, and wasn't compared with others, such as mixed, clustered or misfitted ones. The clean slab was relaxed in each semilocal method, also from one random shake, which found nothing lower by over 0.02 eV. No other reconstruction was tried, whatever the real face does.", "method": {"r²SCAN+rVV10": "Plane-wave PAW in the DFT code, with a cutoff of 570 eV (the middle of a smooth one), 3 × 3 k-points centred on Γ, Gaussian smearing of 0.15 eV extrapolated to zero, and a dipole correction. Sites and saddles were run without spin, unless a test of each found a lower magnetic state. Each site and saddle is converged to 0.03 eV/Å on DFT's own forces, and each saddle's DFT curvature along its path is negative or nearly zero, unless a doubt says otherwise. Forces had an SCF tolerance of 1e-6 eV an atom, which is looser than the default. Each energy had the default, and the program's search for lower electronic states.", "PBEsol": "Converged in the same way at its own lattice constant (-0.2%), with a cutoff of 420 eV. Its points began at r²SCAN+rVV10's, and it had no search of its own for other sites or paths.", "RPBE": "Converged in the same way at its own lattice constant (+1.7%), with a cutoff of 420 eV. Its points began at r²SCAN+rVV10's, and it had no search of its own for other sites or paths.", "search": "The learned potential PET-MAD-S v1.6.0 and then PET-OMAD-S v1.0.0, corrected to this case's 12 r²SCAN+rVV10 points, proposed the structures. From 6 unlike places it found 1 site and traced 1 path between sites, and 1 exchange with one surface atom, of which DFT followed the lowest if it came within about 0.6 eV of the hops. Every energy here is DFT's, but which sites a saddle joins, and the stability of each point in other directions, rest on that corrected potential. An exchange that DFT didn't follow can still end far below the adatom's lowest site.", "left_out": "The energies have no zero-point or thermal part, and no spin–orbit coupling. The cell is neutral, and the surface has no defects but those named."}, "known_errors": ["No measurement on a strained, capped, alloyed or partly covered metal was compared. Against 87 measured barriers on flat faces, mostly of metals, r²SCAN+rVV10's median error is 26% (0.08 eV), more often too high than too low, which misses our mark of 20%. Between cases that share an adatom or a substrate and differ by over 0.1 eV, it has the right order in 169 of 186 pairs, with a mean error of 47% of the mean difference. The measurements have errors too, and those of different laboratories sometimes differ severalfold. On the 67 that all three have, the median errors are 25% in r²SCAN+rVV10, 26% in PBEsol and 19% in RPBE.", "Against 26 measured adsorption energies of metal atoms, nearly all on metals, r²SCAN+rVV10's median error is 26% (0.53 eV; always guessing the measured median gives 15%), and it binds too strongly in 21. That misses our mark of 10%.", "A harder search from other starts, begun on another potential, was made for 24 random cases of this sort. It changed none of 31 barriers by over 0.03 eV, and 2 more had a value in only one of the searches. Rearranged structures are only met by chance, and it met one over 0.1 eV below the usual search's lowest in 1 of those cases. In one its lowest site was 1.6 eV (20%) higher.", "In 15 random cases on flat metals, two more layers with a finer k-mesh and more vacuum changed barriers by a mean of 0.01 eV (2% of their mean size) and at most 0.03 eV, and adsorption energies by a mean of 0.04 eV (1% or less of their mean size) and at most 0.14 eV. In 1 case the larger cell gave no barrier. In one more the two cells' lowest sites were unlike structures, 2.8 eV apart.", "In 11 random cases on flat metals, a wider cell changed barriers by a mean of 0.01 eV (3% of their mean size) and at most 0.07 eV, and adsorption energies by a mean of 0.04 eV (1% of their mean size) and at most 0.11 eV. In one more the two cells' lowest sites were unlike structures, 1.1 eV apart."], "meanings": "An adsorption energy is from the clean slab and the free atom, and is negative where the atom binds. A barrier for hopping is the highest saddle on the lowest route that was found from the adatom's lowest site to a copy of it, less that site's energy. A structure counts as rearranged, and not as a site, if an atom of the slab has left its place, or if the adatom lies over 2 Å below where it would touch the slab from above (by covalent radii).", "doubts": ["Some of these results are doubtful; see the notes after them."], "energies_eV": {"barrier for hopping, in the easiest direction": {"r²SCAN+rVV10": 0.656, "PBEsol": 0.641, "RPBE": 0.586}, "adsorption energy": {"r²SCAN+rVV10": -6.706, "PBEsol": -7.596, "RPBE": -6.178}}, "agreement_between_methods": ["The barrier for hopping spans 0.070 eV among these 3 methods, or 11% of their mean size.", "The adsorption energy spans 1.418 eV among these 3 methods, or 21% of their mean size.", "They agree on the sign of each energy that more than one of them gives."], "rates_per_second": {"about": "At 25, 100, 250 and 400 °C, for crossing one copy of that saddle from the site that its barrier counts from, by transition-state theory with no tunnelling or recrossing. The prefactors haven't been checked against measurements, and an error of 0.1 eV in a barrier changes a rate 49-fold at 25 °C and 5.6-fold at 400 °C.", "hopping, in the easiest direction": {"prefactor": "6.2e12, 7.8e12, 1.1e13, 1.4e13 (assumed to be kT/h, so these rates may be tenfold off or more)", "r²SCAN+rVV10": "5.1e1, 1.1e4, 5.2e6, 1.7e8", "PBEsol": "9.1e1, 1.7e4, 7.3e6, 2.2e8", "RPBE": "7.7e2, 9.5e4, 2.5e7, 5.7e8", "fastest_over_slowest": "15, 8.8, 4.7, 3.3"}}, "routes_in_r²SCAN+rVV10": {"barrier for hopping, in the easiest direction": "Routes of this height span the whole plane. On the corrected potential one of them has 1 move, of 2.8 Å, and advances by (1.4, 2.4) Å."}, "sites_and_saddles_in_r²SCAN+rVV10": {"lowest site": {"place": "an hcp hollow (above an atom of the second layer)", "nearest_neighbours_A": "3 Ru at 2.35", "height_over_the_clean_slab's_outermost_atom_A": 1.58, "most_displaced_atom_of_the_slab": "Ru, by 0.17 Å", "adatom's_Bader_charge_e": 0.47, "adatom's_Hirshfeld_moment_muB": 0.0, "change_in_the_work_function_eV": -0.35, "atoms_around_the_adatom_A": "W 0.00 0.00 0.00; Ru -1.53 0.88 -1.54; Ru 1.53 0.88 -1.54; Ru 0.00 -1.77 -1.54; Ru 0.00 0.00 -3.59; Ru -2.81 -1.62 -1.57; Ru 0.00 3.24 -1.57; Ru 2.81 -1.62 -1.57"}, "saddle of the hop": {"energy_over_the_lowest_site_eV": 0.656, "place": "an fcc hollow (above no atom of the second layer)", "nearest_neighbours_A": "1 Ru at 2.30, 1 Ru at 2.32, 1 Ru at 2.35", "height_over_the_clean_slab's_outermost_atom_A": 1.55, "most_displaced_atom_of_the_slab": "Ru, by 0.21 Å", "adatom's_Bader_charge_e": 0.51, "adatom's_Hirshfeld_moment_muB": 0.0, "change_in_the_work_function_eV": -0.24, "adatom's_rough_share_of_the_motion_along_the_path": 0.43, "atoms_around_the_adatom_A": "W 0.00 0.00 0.00; Ru 0.07 1.76 -1.48; Ru -1.49 -0.98 -1.48; Ru 1.57 -0.95 -1.46; Ru -2.74 1.56 -1.53; Ru 2.84 1.57 -1.53; Ru 0.05 -3.28 -1.53; Ru -1.33 0.75 -3.50; Ru 1.43 0.74 -3.51; Ru 0.05 -1.64 -3.51"}}, "clean_surface": {"work_function_eV": {"r²SCAN+rVV10": 4.74, "PBEsol": 4.82, "RPBE": 4.46}, "top_layer's_d_band_centre_from_the_Fermi_level_eV": {"r²SCAN+rVV10": {"Ru": -1.55}}}, "free_atom": {"moment_muB": {"r²SCAN+rVV10": 6.0, "PBEsol": 6.0, "RPBE": 6.0}, "note": "Each is that method's lowest state, while the real atom has 4 unpaired electrons (by ASE's table)."}, "notes_on_the_results": {"doubts": ["For the lowest site, the program warned in r²SCAN+rVV10 that it couldn't rule out a lower magnetic state."]}, "run_times": ["r²SCAN+rVV10 relaxation of a bulk metal in the DFT code (1 atoms): 10 s on 8 vCPUs (AMD EPYC).", "r²SCAN+rVV10 relaxation of a clean slab (80 atoms): 1,372 s on 16 vCPUs (AMD EPYC).", "search for sites and paths on the learned potential PET-MAD-S v1.6.0 (81 atoms): 270 s on 8 vCPUs (AMD EPYC).", "r²SCAN+rVV10 single points that steer the search in the DFT code, 2 runs (81 atoms): 544 to 776 s each on 16 vCPUs (Intel Xeon).", "search for sites and paths on the learned potential PET-OMAD-S v1.0.0, corrected to the DFT points so far, 2 runs (81 atoms): 176 to 178 s each on 8 vCPUs (AMD EPYC).", "r²SCAN+rVV10 points that settle a minimum, and its search for lower states, in the DFT code (81 atoms): 5,590 s on 16 vCPUs (Intel Xeon).", "r²SCAN+rVV10 points that settle a saddle, and its search for lower states, in the DFT code (81 atoms): 3,490 s on 16 vCPUs (Intel Xeon).", "r²SCAN+rVV10 single point of a clean slab, with the search for lower states, in the DFT code (80 atoms): 2,159 s on 16 vCPUs (Intel Xeon).", "r²SCAN+rVV10 states of a free atom in the DFT code (1 atoms): 43 s on 8 vCPUs (AMD EPYC).", "PBEsol relaxation of a bulk metal in the DFT code (1 atoms): 7 s on 8 vCPUs (AMD EPYC).", "PBEsol relaxation of a clean slab, 2 runs (80 atoms): 26 to 302 s each on 16 vCPUs (AMD EPYC).", "PBEsol single point of a clean slab, with the search for lower states, in the DFT code (80 atoms): 579 s on 16 vCPUs (Intel Xeon).", "PBEsol states of a free atom in the DFT code (1 atoms): 13 s on 8 vCPUs (AMD EPYC).", "PBEsol points that settle a minimum, and its search for lower states, in the DFT code (81 atoms): 379 s on 16 vCPUs (AMD EPYC).", "PBEsol points that settle a saddle, and its search for lower states, in the DFT code (81 atoms): 434 s on 16 vCPUs (Intel Xeon).", "RPBE relaxation of a bulk metal in the DFT code (1 atoms): 8 s on 8 vCPUs (AMD EPYC).", "RPBE relaxation of a clean slab, 2 runs (80 atoms): 28 to 320 s each on 16 vCPUs (AMD EPYC).", "RPBE single point of a clean slab, with the search for lower states, in the DFT code (80 atoms): 1,865 s on 16 vCPUs (Intel Xeon).", "RPBE states of a free atom in the DFT code (1 atoms): 13 s on 8 vCPUs (AMD EPYC).", "RPBE points that settle a minimum, and its search for lower states, in the DFT code (81 atoms): 616 s on 16 vCPUs (Intel Xeon).", "RPBE points that settle a saddle, and its search for lower states, in the DFT code (81 atoms): 497 s on 16 vCPUs (Intel Xeon)."]}